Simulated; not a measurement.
{"formula": "BaCoSi", "space_group": "P4/nmm", "property": "magnetic ground state among collinear orders", "method": {"name": "r²SCAN+rVV10", "program": "dft", "known_error": "On metals with no moment on V to Ni or in an f shell in our tests, it told rightly whether a magnet has a net moment or is an antiferromagnet in 4 of 7, gave moments to 7 of 18 that have no magnetic order, and made weak magnets' moments several times too large. Its competing phases and elements may have used one too. Put on one zero, their energies agreed within 0.13 meV per atom in nine of ten, but about one magnetic run in fifty ended in another state."}, "notes": ["The moments are spins alone, and a site's is that within a sphere whose radius is about 0.4 of its atom's shortest bond."], "caution": "Some of these results are doubtful; see the notes after them.", "values": {"magnetic_order": "ferromagnetic", "kind_of_order_is_decided_in_this_method": true, "net_moment_μB_per_formula_unit": 0.35, "magnetisation_T": 0.054, "site_moments_μB": {"Ba": 0.05}, "spin_polarisation_at_fermi_level_percent": -44, "list_of_orders": [{"order": "parallel spins", "energy_meV_per_magnetic_atom": 0}, {"order": "no moments", "energy_meV_per_magnetic_atom": 16.2}]}, "structure": {"origin_choice": 2, "cell": {"a": 3.915, "c": 9.918}, "sites": [["Ba", "2c", 0.25, 0.25, 0.291], ["Co", "2a", 0.75, 0.25, 0], ["Si", "2c", 0.25, 0.25, 0.8893]], "relaxed_in": "r²SCAN+rVV10", "starting_structure": "a calculated one from the Open Quantum Materials Database"}, "ground_state": {"method": "r²SCAN+rVV10", "program": "dft", "energy_above_hull_meV_per_atom": 0}, "notes_on_the_results": {"notes": ["By their coarse meshes of k-points, the list's energies can be several meV off.", "The polarisation is averaged over about 0.1 eV, and is negative since it favours the minority spin.", "DFT often gives a metal weak moments that the real one lacks, so this one's may not be real.", "This is the lowest state found from six collinear starts. The list's distances and energies, per Co, are from rougher runs with fewer k-points, on the structure relaxed from parallel spins. With the two compared states relaxed and with the full k-points, the best other state lies 15.1 meV per Co higher. Most of the moment lies outside the spheres of the atoms that count as magnetic, so these energies aren't couplings between those atoms' spins."]}}